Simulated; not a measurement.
{"formula": "ScNbPt2Sn2", "space_group": "Pmn2_1", "property": "Pockels effect", "method": {"name": "r²SCAN perturbation theory for χ⁽²⁾, the Raman tensors, the Born charges and the vibrations at Γ, in a clamped cell at 0 K and at low optical frequency", "program": "The DFT code, with our own scripts for combining those by Veithen, Gonze and Ghosez's formula", "known_error": "In our tests on three crystals whose gaps in r²SCAN are under 1.5 eV, CdSe's r was 0.9 times the measured one, GaAs's 1.4 times, and CuCl's had the wrong sign."}, "notes": ["r is in Voigt's notation, with x, y and z along a, b and c. Symmetry gives the entries that aren't listed, and all change sign in the inverted crystal.", "Each largest value is over all polarisations of the light and directions of the field. The field's sense, which isn't given, is the one that makes r positive, and its parts' signs follow that.", "A field E changes the refractive index n by −n³rE/2.", "The values leave out spin–orbit coupling.", "The remaining notes are on the crystal's structure and ground state.", "In an intermetallic compound, boride, carbide or silicide of a transition metal, the gap in r²SCAN can be too wide as well as too narrow."], "caution": "The crystal's structure or ground state is in some doubt; see the notes after the results.", "values": {"largest_r_pm_per_V": 1.03, "largest_n3r_pm_per_V": 76.6, "largest_n3r_over_the_permittivity_along_the_field_pm_per_V": 3.44, "of_the_largest_r": {"light_polarised": "at θ = 52° from z and φ = 0° from x", "field": "at θ = 55° from z and φ = 0° from x", "electrons_part_pm_per_V": 0.3, "ions_part_pm_per_V": 0.74, "clamped_permittivity_along_the_field": 22.3, "vibrations_that_give_most": [{"frequency_cm-1": 189, "part_pm_per_V": 0.38, "kinetic_energy": "56% on Nb, 30% on Pt and 13% on Sn"}, {"frequency_cm-1": 199, "part_pm_per_V": 0.2, "kinetic_energy": "73% on Nb and 12% on Pt"}, {"frequency_cm-1": 233, "part_pm_per_V": 0.15, "kinetic_energy": "89% on Sc"}]}, "r_pm_per_V": {"r51": 0.87, "r13": 0.83, "r42": -0.25, "r23": -0.23, "r33": 0.22}, "electrons_parts_pm_per_V": {"r51": 0.2, "r13": 0.2, "r42": 0.24, "r23": 0.24, "r33": 0.3}, "ions_parts_pm_per_V": {"r51": 0.67, "r13": 0.63, "r42": -0.49, "r23": -0.47, "r33": -0.08}, "refractive_indices_for_light_polarised": {"along a": 4.212, "along b": 4.169, "along c": 4.18}}, "structure": {"cell": {"a": 4.45, "b": 8.914, "c": 6.298}, "sites": [["Sc", "2a", 0, 0.1229, 0], ["Nb", "2a", 0, 0.6254, 0.009], ["Pt", "2a", 0, 0.3842, 0.2664], ["Pt", "2a", 0, 0.865, 0.2437], ["Sn", "2a", 0, 0.1219, 0.4953], ["Sn", "2a", 0, 0.6292, 0.5146]], "relaxed_in": "r²SCAN", "starting_structure": "a calculated one from the Open Quantum Materials Database"}, "ground_state": {"method": "r²SCAN", "program": "dft", "energy_above_hull_meV_per_atom": 14, "magnetic_order": "none"}, "notes_on_the_results": {"notes": ["The electrons' response keeps r²SCAN's own gap, which is about 0.7 eV on its k-mesh, though a mesh can miss the band edges. The cell is clamped, as above its acoustic resonances, so the part that a piezoelectric strain adds is left out.", "The product n³r is largest for about the same light and field as r.", "The ratio of n³r to the clamped permittivity along the field is largest for about the same light and field as r.", "The remaining notes are on the crystal's structure and ground state.", "The crystal lies 14 meV per atom above another structure of this formula, one from our own calculations in space group I-42d."]}, "run_times": {"this_property": ["r²SCAN DFPT Raman tensors and χ⁽²⁾ with their ground state (12 atoms, 60 k-points, 192-point k-mesh for the density and further k-points of its own for the field's response): 11 min on 16 vCPUs (Intel Xeon).", "r²SCAN DFPT Γ-point phonons, permittivity and Born charges with their ground state (12 atoms, 96 k-points, further k-points of its own for the field's response): 2.0 min on 16 vCPUs (Intel Xeon).", "Together these used 3.4 vCPU-hours."]}}